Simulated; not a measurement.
{"formula": "CdO", "space_group": "F-43m", "property": "Pockels effect", "method": {"name": "r²SCAN perturbation theory for χ⁽²⁾, the Raman tensors, the Born charges and the vibrations at Γ, in a clamped cell at 0 K and at low optical frequency", "program": "The DFT code, with our own scripts for combining those by Veithen, Gonze and Ghosez's formula", "known_error": "The error of these figures isn't known, since our tests against measurement counted no such run."}, "notes": ["A direction in square brackets is a lattice vector's.", "The remaining notes are on the crystal's structure and ground state.", "The gap of an oxide of Zn, Cd, In or tetravalent Sn in r²SCAN is often half the real one."], "structure": {"cell": {"a": 5.072}, "sites": [["Cd", "4a", 0, 0, 0], ["O", "4c", 0.25, 0.25, 0.25]], "relaxed_in": "r²SCAN", "starting_structure": "a calculated one from the Open Quantum Materials Database"}, "values": {"largest_r_pm_per_V": null, "largest_n3r_pm_per_V": null, "largest_n3r_over_the_permittivity_along_the_field_pm_per_V": null}, "ground_state": {"method": "r²SCAN", "program": "dft", "energy_above_hull_meV_per_atom": 93, "magnetic_order": "none"}, "notes_on_the_results": {"notes": ["This run failed a check, so its figures are only in these notes, as calculated, and aren't given as values. In r²SCAN the gap is only 0.06 eV, under our limit of 0.3 eV, below which a response of third order may be far off. In r²SCAN the least direct gap is only 0.06 eV, under our limit of 0.7 eV, below which a response of third order depends strongly on the gap, and may not be converged. In r²SCAN the gap is only 0.06 eV, under our limit of 0.1 eV, below which the response to a field may not be converged.", "The electrons' response keeps r²SCAN's own gap, which is about 0.1 eV on its k-mesh, though a mesh can miss the band edges. The cell is clamped, as above its acoustic resonances, so the part that a piezoelectric strain adds is left out.", "r in pm/V, with its electrons' and its ions' parts in brackets, and x, y and z along a, b and c: r₄₁ = +24.4 (+39.8, −15.5), and symmetry gives the rest.", "The largest coefficient for any polarisation of the light and direction of the field is 28.1 pm/V, for light polarised along [111] and a field along [111]. The clamped permittivity along that field is 16.8.", "Of that coefficient, taken as positive, the electrons give +46.0 pm/V and the ions −17.9. The ions' largest part comes from the vibration at 338 cm⁻¹ (−17.9 pm/V, with its kinetic energy 88% on O and 12% on Cd).", "The electrons' refractive index n at low frequency is 3.363. A field E changes the refractive index n by −n³rE/2.", "The product n³r reaches 1070 pm/V, for about the same light and field as r.", "The ratio of n³r to the clamped permittivity along the field reaches 63.7 pm/V, for about the same light and field as r.", "The remaining notes are on the crystal's structure and ground state.", "The crystal lies 93 meV per atom above another structure of this formula, a measured one (COD 9006671) in space group Fm-3m."]}, "run_times": {"this_property": ["r²SCAN DFPT Raman tensors and χ⁽²⁾ with their ground state (2 atoms, 7×7×7 k-mesh, 22×22×22 k-mesh for the density and further k-points of its own for the field's response): 53 s on 16 vCPUs (AMD EPYC).", "r²SCAN DFPT Γ-point phonons, permittivity and Born charges with their ground state (2 atoms, 11×11×11 k-mesh, 27×27×27 k-mesh for the density and further k-points of its own for the field's response): 25 s on 4 vCPUs (AMD EPYC).", "Together these used 16 vCPU-minutes."]}}